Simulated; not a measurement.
{"series": "OH replaced by X (2.4 per nm², or 3/8 for each (1×1) cell of the unreconstructed face), on Si₀.₅Ge₀.₅(100), with OH on each dimer's Si and H on its Ge, on alternate sides of the row", "what_changes": "the halogen X", "about": "These values are gathered from the members' own records, and the series may have further members that aren't given here. A pair of members is compared in the methods that have both. The methods disagree on it if two put it in opposite orders, each by more than any stated margin, and it's otherwise too close to tell if one is within that margin. Signs are counted likewise. A percentage is null where the mean size is within the margin. Agreement between methods doesn't show that they're right.", "quantities": [{"quantity": "the mean energy of OH(surface) + HX(g) → X(surface) + H₂O(g), in eV", "methods_and_checks": ["r²SCAN+rVV10, on the lowest structures that a search on learned potentials and DFT's relaxations found. A mean or a change counts from the starting surface. RPBE, rev-vdW-DF2 and HSE06 are single points on the r²SCAN+rVV10 structures and lattice, and of those only rev-vdW-DF2 has dispersion. The cell keeps the untreated lattice, so a modified layer can be strained. Energies have no zero-point, thermal or spin–orbit terms, and none is a barrier. Against measurements, r²SCAN+rVV10 overbound atoms on metals by a mean 12% of their bonds (28% for halogens), where RPBE erred by 5%, and its shifts of levels were off by 38%. Both missed our marks. No binding energy was checked on a semiconductor."], "members": [{"member": "F", "note": "The added atoms lie on the surface, and break none of its back bonds.", "r²SCAN+rVV10": -0.41, "RPBE": -0.45, "rev-vdW-DF2": -0.39, "HSE06": -0.41}, {"member": "Cl", "note": "The added atoms lie on the surface, and break none of its back bonds.", "r²SCAN+rVV10": -0.23, "RPBE": -0.25, "rev-vdW-DF2": -0.25, "HSE06": -0.23}], "agreement": {"margin": 0.03, "all methods": {"on_each_member's_sign": {"agree": 2, "disagree": 0}, "on_each_pair's_order": {"agree": 1, "disagree": 0}}, "RPBE against r²SCAN+rVV10": {"on_each_member's_sign": {"agree": 2, "disagree": 0}, "on_each_pair's_order": {"agree": 1, "disagree": 0}, "mean_difference": -0.03, "mean_absolute_difference_as_percent_of_the_mean_size": 9.4, "mean_absolute_difference_in_changes_between_members_as_percent_of_their_mean_size": 11.1}, "rev-vdW-DF2 against r²SCAN+rVV10": {"on_each_member's_sign": {"agree": 2, "disagree": 0}, "on_each_pair's_order": {"agree": 1, "disagree": 0}, "mean_difference": 0.0, "mean_absolute_difference_as_percent_of_the_mean_size": 6.2, "mean_absolute_difference_in_changes_between_members_as_percent_of_their_mean_size": 22.2}, "HSE06 against r²SCAN+rVV10": {"on_each_member's_sign": {"agree": 2, "disagree": 0}, "on_each_pair's_order": {"agree": 1, "disagree": 0}, "mean_difference": 0.0, "mean_absolute_difference_as_percent_of_the_mean_size": 0.0, "mean_absolute_difference_in_changes_between_members_as_percent_of_their_mean_size": 0.0}}}, {"quantity": "the rise of the vacuum level over the slab's inside, in eV", "methods_and_checks": ["r²SCAN+rVV10, on the lowest structures that a search on learned potentials and DFT's relaxations found. A mean or a change counts from the starting surface. RPBE, rev-vdW-DF2 and HSE06 are single points on the r²SCAN+rVV10 structures and lattice, and of those only rev-vdW-DF2 has dispersion. The cell keeps the untreated lattice, so a modified layer can be strained. Energies have no zero-point, thermal or spin–orbit terms, and none is a barrier. Against measurements, r²SCAN+rVV10 overbound atoms on metals by a mean 12% of their bonds (28% for halogens), where RPBE erred by 5%, and its shifts of levels were off by 38%. Both missed our marks. No binding energy was checked on a semiconductor."], "members": [{"member": "F", "r²SCAN+rVV10": 0.7, "RPBE": 0.67, "rev-vdW-DF2": 0.67, "HSE06": 0.7}, {"member": "Cl", "r²SCAN+rVV10": 0.7, "RPBE": 0.68, "rev-vdW-DF2": 0.67, "HSE06": 0.7}], "agreement": {"margin": 0.03, "all methods": {"on_each_member's_sign": {"agree": 2, "disagree": 0}, "on_each_pair's_order": {"agree": 0, "disagree": 0, "too_close_to_tell": 1}}, "RPBE against r²SCAN+rVV10": {"on_each_member's_sign": {"agree": 2, "disagree": 0}, "on_each_pair's_order": {"agree": 0, "disagree": 0, "too_close_to_tell": 1}, "mean_difference": -0.025, "mean_absolute_difference_as_percent_of_the_mean_size": 3.6, "mean_absolute_difference_in_changes_between_members_as_percent_of_their_mean_size": null}, "rev-vdW-DF2 against r²SCAN+rVV10": {"on_each_member's_sign": {"agree": 2, "disagree": 0}, "on_each_pair's_order": {"agree": 0, "disagree": 0, "too_close_to_tell": 1}, "mean_difference": -0.03, "mean_absolute_difference_as_percent_of_the_mean_size": 4.3, "mean_absolute_difference_in_changes_between_members_as_percent_of_their_mean_size": null}, "HSE06 against r²SCAN+rVV10": {"on_each_member's_sign": {"agree": 2, "disagree": 0}, "on_each_pair's_order": {"agree": 0, "disagree": 0, "too_close_to_tell": 1}, "mean_difference": 0.0, "mean_absolute_difference_as_percent_of_the_mean_size": 0.0, "mean_absolute_difference_in_changes_between_members_as_percent_of_their_mean_size": null}}}, {"quantity": "the energy to take off SiX(g), in eV", "methods_and_checks": ["r²SCAN+rVV10. Each value is one local removal from the lowest structure that a search found, with ligands from within 5 Å. What stays behind was only relaxed, so a value is an upper bound, and can jump by several eV between members with the atom that was within reach and how well its hole heals. All the methods share those structures, so their agreement doesn't make such a jump a trend in etching. None has been checked against a measurement. RPBE, rev-vdW-DF2 and HSE06 are single points on the r²SCAN+rVV10 structures and lattice, and of those only rev-vdW-DF2 has dispersion. The cell keeps the untreated lattice, so a modified layer can be strained. Energies have no zero-point, thermal or spin–orbit terms, and none is a barrier."], "members": [{"member": "F", "note": "Bonds cut: 3 Ge–Si. It had 1 of its 1 ligand already. For this product no atom was tried with its neighbours' ligands, which could cost less.", "r²SCAN+rVV10": 5.72, "RPBE": 4.56, "rev-vdW-DF2": 5.05, "HSE06": 5.53}, {"member": "Cl", "note": "Bonds cut: 3 Ge–Si. It had 1 of its 1 ligand already. For this product no atom was tried with its neighbours' ligands, which could cost less.", "r²SCAN+rVV10": 5.75, "RPBE": 4.52, "rev-vdW-DF2": 5.13, "HSE06": 5.52}], "agreement": {"margin": 0.03, "all methods": {"on_each_member's_sign": {"agree": 2, "disagree": 0}, "on_each_pair's_order": {"agree": 0, "disagree": 1}}, "RPBE against r²SCAN+rVV10": {"on_each_member's_sign": {"agree": 2, "disagree": 0}, "on_each_pair's_order": {"agree": 0, "disagree": 0, "too_close_to_tell": 1}, "mean_difference": -1.2, "mean_absolute_difference_as_percent_of_the_mean_size": 20.8, "mean_absolute_difference_in_changes_between_members_as_percent_of_their_mean_size": 233.3}, "rev-vdW-DF2 against r²SCAN+rVV10": {"on_each_member's_sign": {"agree": 2, "disagree": 0}, "on_each_pair's_order": {"agree": 0, "disagree": 0, "too_close_to_tell": 1}, "mean_difference": -0.645, "mean_absolute_difference_as_percent_of_the_mean_size": 11.2, "mean_absolute_difference_in_changes_between_members_as_percent_of_their_mean_size": 166.7}, "HSE06 against r²SCAN+rVV10": {"on_each_member's_sign": {"agree": 2, "disagree": 0}, "on_each_pair's_order": {"agree": 0, "disagree": 0, "too_close_to_tell": 1}, "mean_difference": -0.21, "mean_absolute_difference_as_percent_of_the_mean_size": 3.7, "mean_absolute_difference_in_changes_between_members_as_percent_of_their_mean_size": 133.3}}}]}